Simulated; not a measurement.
{"formula": "C10H12Br2O4", "space_group": "P2_1/c", "property": "electric field gradients and quadrupole couplings", "method": {"name": "r²SCAN+rVV10", "program": "dft", "known_error": "In our tests on 74 crystals, 83 quadrupole couplings of various elements lay typically 10% from the measured ones, and within 25% four times in five, though small ones can be far off."}, "notes": ["The gradients are for atoms at rest. Vzz is the tensor's principal value of largest size. A coupling is the size of eQVzz/h, for the isotope's tabulated quadrupole moment Q (Stone, IAEA, INDC(NDS)-0833, 2021). A site's number counts its element's sites in the structure's order.", "Our tests had no ²H. Where water or a CH₃, NH₃ or NH₄ group turns, a measured coupling is an average, and can be far smaller.", "The remaining notes are on the crystal's structure and ground state.", "In a crystal of molecules, the gap in r²SCAN+rVV10 was typically 35 to 45% narrower than by G₀W₀ in our tests."], "caution": "Some of these results are doubtful; see the notes after them.", "structure": {"cell": {"a": 13.666, "b": 5.403, "c": 7.938, "beta": 99.13}, "sites": [["C", "4e", 0.0128, 0.1175, 0.4663], ["C", "4e", 0.0885, 0.1601, 0.3796], ["C", "4e", 0.1594, 0.5258, 0.8386], ["C", "4e", 0.3004, 0.586, 0.7083], ["C", "4e", 0.3486, 0.0271, 0.0707], ["H", "4e", 0.0337, 0.7732, 0.0122], ["H", "4e", 0.1009, 0.1535, 0.8369], ["H", "4e", 0.2665, 0.7613, 0.6625], ["H", "4e", 0.296, 0.0793, 0.9591], ["H", "4e", 0.3535, 0.6203, 0.8239], ["H", "4e", 0.4046, 0.5973, 0.5352], ["O", "4e", 0.1625, 0.7443, 0.8769], ["O", "4e", 0.2248, 0.0787, 0.2494], ["Br", "4e", 0.4214, 0.1682, 0.6482]], "relaxed_in": "r²SCAN+rVV10", "starting_structure": "a measured one from the Crystallography Open Database"}, "values": {"sites": {"C1": {"Vzz_1e21_V_per_m2": 3.98, "asymmetry": 0.29}, "C2": {"Vzz_1e21_V_per_m2": 2.73, "asymmetry": 0.71}, "C3": {"Vzz_1e21_V_per_m2": -3.4, "asymmetry": 0.84}, "C4": {"Vzz_1e21_V_per_m2": 4.62, "asymmetry": 0.25}, "C5": {"Vzz_1e21_V_per_m2": 4.74, "asymmetry": 0.19}, "H1": {"Vzz_1e21_V_per_m2": 2.78, "asymmetry": 0.03, "isotope": "2H", "quadrupole_coupling_size_MHz": 0.192, "highest_NQR_line_MHz": 0.146}, "H2": {"Vzz_1e21_V_per_m2": 2.76, "asymmetry": 0.08, "isotope": "2H", "quadrupole_coupling_size_MHz": 0.191, "highest_NQR_line_MHz": 0.147}, "H3": {"Vzz_1e21_V_per_m2": 2.67, "asymmetry": 0.08, "isotope": "2H", "quadrupole_coupling_size_MHz": 0.184, "highest_NQR_line_MHz": 0.142}, "H4": {"Vzz_1e21_V_per_m2": 2.75, "asymmetry": 0.03, "isotope": "2H", "quadrupole_coupling_size_MHz": 0.19, "highest_NQR_line_MHz": 0.144}, "H5": {"Vzz_1e21_V_per_m2": 2.67, "asymmetry": 0.07, "isotope": "2H", "quadrupole_coupling_size_MHz": 0.184, "highest_NQR_line_MHz": 0.142}, "H6": {"Vzz_1e21_V_per_m2": 2.75, "asymmetry": 0.05, "isotope": "2H", "quadrupole_coupling_size_MHz": 0.19, "highest_NQR_line_MHz": 0.145}, "O1": {"Vzz_1e21_V_per_m2": -14.8, "asymmetry": 0.07, "isotope": "17O", "quadrupole_coupling_size_MHz": 9.17, "highest_NQR_line_MHz": 2.75}, "O2": {"Vzz_1e21_V_per_m2": 15.0, "asymmetry": 0.38, "isotope": "17O", "quadrupole_coupling_size_MHz": 9.28, "highest_NQR_line_MHz": 2.71}, "Br": {"Vzz_1e21_V_per_m2": 70.4, "asymmetry": 0.05, "Vzz_axis": "towards a neighbouring C", "isotope": "79Br", "quadrupole_coupling_size_MHz": 525, "highest_NQR_line_MHz": 263}}}, "ground_state": {"method": "r²SCAN+rVV10", "program": "dft", "energy_above_hull_meV_per_atom": 244, "magnetic_order": "none"}, "notes_on_the_results": {"notes": ["Among the atoms of Br, Vzz lies along 2 different directions.", "By Löwdin's projections, Br's p orbital along the axis of Vzz holds 1.25 electrons, and the two across it 1.96 each on average. These counts move charge from anions to cations, so they compare only between sites with like neighbours, and to about 0.03 electron. In our tests such counts followed large changes of a gradient, but not always those of about 10%.", "Where the asymmetry is near 1, Vzz's sign and axis say little.", "The remaining notes are on the crystal's structure and ground state.", "Its volume ends 8% smaller than in the measured structure from which it began. The calculation leaves out thermal and zero-point expansion."]}, "run_times": {"this_property": ["r²SCAN+rVV10 single point with electric field gradients (56 atoms, 72 k-points): 17 s on 16 vCPUs (AMD EPYC).", "r²SCAN+rVV10 single point (56 atoms, 72 k-points): 22 s on 16 vCPUs (AMD EPYC).", "Together these used 10 vCPU-minutes."]}}